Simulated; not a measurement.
{"formula": "Gd2Sc2BI5", "space_group": "C2/m", "property": "effective masses", "method": {"name": "r²SCAN+rVV10 without spin–orbit coupling or phonons, as the bare bands' conductivity masses, averaged over each edge's carriers at 300 K", "program": "The DFT code and BoltzTraP2 26.3.1", "known_error": "We have no test on magnets, whose masses depend strongly on the functional."}, "notes": ["The layers lie in the bc plane.", "A carrier's mass is the harmonic mean over directions.", "The distance to the next band is the least at one k-point, among the states within 0.1 eV of the edge.", "The masses are averaged over magnetic domains.", "The moments are held in their order, which a real crystal may have lost at 300 K. Another order, even of nearly the same energy, can halve or double a heavy mass.", "The magnetic cell is 4 times as large as the crystal's primitive cell. That folds the bands, so the next band can be the same one, brought from another wavevector.", "The remaining notes are on the crystal's structure and ground state.", "r²SCAN+rVV10 can choose the wrong magnetic order, or give one to a crystal that really has none."], "caution": "The crystal's structure or ground state is in some doubt; see the notes after the results.", "values": {"electron_mass_mₑ": 2.0, "electron_masses_by_direction_mₑ": {"along b": 0.96, "along c": 3.1, "normal to the bc plane": 7.0}, "electron_mass_within_layers_mₑ": 1.5, "electron_density_of_states_mass_mₑ": 4.0, "effective_density_of_conduction_states_at_300_K_per_cm3": 2e+20, "distance_to_the_next_conduction_band_of_its_spin_eV": 0.02, "hole_mass_mₑ": 1.2, "hole_masses_by_direction_mₑ": {"along b": 0.56, "along c": 1.6, "normal to the bc plane": 16}, "hole_mass_within_layers_mₑ": 0.83, "hole_density_of_states_mass_mₑ": 1.8, "effective_density_of_valence_states_at_300_K_per_cm3": 6.1e+19, "distance_to_the_next_valence_band_of_its_spin_eV": 0.02}, "structure": {"cell": {"a": 18.728, "b": 3.982, "c": 8.542, "beta": 103.11}, "sites": [["Gd", "4i", 0.5005, 0, 0.2006], ["Sc", "4i", 0.1282, 0, 0.064], ["B", "2a", 0, 0, 0], ["I", "2c", 0, 0, 0.5], ["I", "4i", 0.3298, 0, 0.1596], ["I", "4i", 0.3297, 0, 0.6739]], "relaxed_in": "r²SCAN+rVV10", "starting_structure": "a calculated one from the Open Quantum Materials Database"}, "ground_state": {"method": "r²SCAN+rVV10", "program": "dft", "energy_above_hull_meV_per_atom": 37, "magnetic_order": "antiferromagnetic"}, "notes_on_the_results": {"notes": ["The remaining notes are on the crystal's structure and ground state.", "In its magnetic order, a distortion shifts atoms by up to 0.03 Å, which is averaged out in the structure that is given.", "The ground state's band edges weren't searched for again with spin–orbit coupling, so its gap with that may be too wide.", "In r²SCAN+rVV10, a gap as narrow as this crystal's is often half the real one, or less."]}, "run_times": {"this_property": ["r²SCAN+rVV10 single point with band energies, 6 runs (40 atoms, 120 k-points, spin-polarised): from 6.9 min (bands at 26 k-points) to 33 min (bands at 320 k-points) on 16 vCPUs, summing to 97 min.", "BoltzTraP2, band interpolation and Boltzmann transport (40 atoms, 16 bands, 511 irreducible k-points): 17 s on 4 vCPUs (Intel Xeon).", "Together these used 26 vCPU-hours."]}}